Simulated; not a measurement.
{"material": "amorphous Si₅₃Al₄₇ oxynitride with 28% N", "family": "silicate glasses and oxynitrides", "design": {"base": "Si", "second": "Al", "second_percent": 47, "third": null, "third_percent": 0, "fourth": null, "fourth_percent": 0, "nitrogen": 28}, "nominal_atomic_percent": {"Al": 18.44, "N": 17.01, "O": 43.75, "Si": 20.8}, "method": "One cell of this glass, which learned potentials quenched from the melt and DFT then relaxed. One cell's values scatter about the glass's. Springs kept the hot anions from pairing. So fast a quench leaves more disorder than a real glass has, and the composition may really crystallise or unmix. VASP then calculated the cells in r²SCAN+rVV10 at one k-point, without spin. A cell counts as relaxed if no force is over 0.15 eV/Å. A learned potential proposes how the ions follow a strain or a field, and directions in which it slides are pinned. That can leave one cell's modulus a fifth too high. The moduli are Voigt's averages, an upper bound. Neighbours are counted within 1.32 times the cation's usual distance to its three nearest anions, and their means are over the cations. The mean bond length averages each kind of bond's median. The formation energy is from the elements' crystals and molecules, whose runs had their own cutoff and k-meshes, with no correction. The electrons' responses are plain r²SCAN's. The spectrum is of independent electrons on a finer mesh, with the empty bands raised by HSE06's shift. Tauc's line is fitted where α is 30,000 to 200,000 per cm, and no gap is given where it ends well below the cells' lowest transitions. The index is at 633 nm, from ε∞ in a finite field, with that spectrum's dispersion.", "check_against_measurements": {"summary": "Against measurements on dense films and bulk glasses of oxides and oxynitrides, this method's mean error, and its root-mean-square error in a change, were: density 1% low and 5% (45 cases); Young's modulus 18% low and 21% (29 cases); index 1% high and 3% (34 cases); dielectric constant κ 3% low and 37% (76 cases); Tauc gap 13% low and 23% (31 cases, and 1 with no value). Over amorphous materials of all sorts, they were 1% high and 2% for 50 bond lengths, and 1% high and 13% for 53 coordination numbers. No formation energy or thermal conductivity was compared.", "properties": {"density": {"bar": "met", "least_change_taken_as_resolved": "12%"}, "Young's modulus": {"bar": "missed, with an error in a change of 21% (23% among films), against a bar of 11% and 64% for predicting no change", "least_change_taken_as_resolved": "26%"}, "refractive index": {"bar": "missed, with an error in a change of 4.1% among films, against a bar of 3.5% and 19% for predicting no change", "least_change_taken_as_resolved": "7%"}, "dielectric constant κ": {"bar": "missed, with an error in a change of 37% (45% among films), against a bar of 15% and 90% for predicting no change", "least_change_taken_as_resolved": "45%"}, "Tauc gap": {"bar": "missed, with an error in a change of 23%, against a bar of 9% and 39% for predicting no change", "least_change_taken_as_resolved": "26%"}, "mean bond length": {"bar": "missed, with an error in a change of 2.7% among films, against a bar of 2% and 22% for predicting no change", "least_change_taken_as_resolved": "4%"}, "mean coordination number": {"bar": "missed, with an error in a change of 13% (15% among films), against a bar of 10% and 69% for predicting no change", "least_change_taken_as_resolved": "17%"}}}, "atoms_in_the_cell": {"Al": 19, "N": 17, "O": 45, "Si": 21}, "density_g_per_cm3": 2.757, "youngs_modulus_gpa": 145.048, "mean_coordination": 4.1, "mean_bond_length_angstrom": 1.741, "formation_energy_ev_per_atom": -2.485, "static_dielectric_constant": 6.725, "refractive_index": 1.696, "tauc_gap_ev": 5.451, "bulk_modulus_gpa": 92.845, "shear_modulus_gpa": 58.505, "electronic_dielectric_constant": 2.825, "hse06_gap_between_levels_at_gamma_ev": 4.646, "failures": [], "structure_from_the_learned_potential": {"cubic_cell_side_angstrom": 10.737, "positions_angstrom": {"Al": [[8.586, 3.541, 6.463], [5.078, 3.258, 10.591], [4.755, 8.08, 0.699], [10.612, 7.892, 8.018], [3.037, 0.263, 3.432], [1.167, 9.717, 5.344], [4.877, 2.615, 2.634], [10.713, 1.382, 4.146], [7.732, 8.301, 6.381], [3.596, 2.795, 5.38], [5.791, 9.731, 3.131], [6.217, 1.736, 5.237], [8.76, 6.057, 8.523], [3.274, 8.12, 4.821], [1.352, 5.616, 7.554], [4.134, 10.515, 5.732], [7.128, 0.357, 7.353], [2.412, 6.779, 1.084], [9.234, 5.584, 3.818]], "N": [[5.643, 5.201, 6.58], [1.193, 0.032, 3.474], [4.32, 7.566, 7.819], [7.563, 9.271, 3.064], [3.065, 5.039, 7.781], [4.22, 9.532, 4.064], [8.171, 4.83, 5.127], [10.631, 5.96, 8.641], [3.927, 1.158, 2.19], [10.528, 1.122, 9.577], [5.916, 1.54, 0.443], [8.223, 10.005, 5.673], [4.17, 6.684, 1.716], [10.699, 3.522, 10.115], [9.641, 7.463, 3.641], [4.975, 3.98, 1.556], [2.821, 9.394, 6.258]], "O": [[4.015, 2.668, 7.037], [3.596, 2.999, 9.723], [6.68, 9.076, 7.663], [9.118, 0.897, 3.7], [8.273, 10.541, 10.391], [8.446, 2.278, 0.251], [5.871, 4.205, 9.341], [9.978, 9.6, 1.945], [10.28, 9.01, 9.34], [5.222, 9.681, 1.457], [2.562, 3.898, 4.579], [1.604, 7.415, 7.554], [6.516, 0.598, 3.889], [1.457, 8.048, 4.605], [6.839, 7.272, 5.36], [5.597, 0.466, 6.357], [0.471, 5.521, 3.731], [9.883, 2.832, 7.396], [3.618, 6.565, 5.44], [0.632, 4.979, 6.138], [5.881, 5.541, 3.673], [8.936, 7.462, 7.407], [5.708, 8.389, 10.053], [10.7, 1.452, 1.554], [3.018, 8.241, 0.125], [7.583, 2.07, 6.216], [5.124, 2.812, 4.404], [1.425, 10.216, 0.675], [8.97, 10.716, 7.872], [1.21, 5.772, 0.297], [0.093, 0.549, 5.76], [1.619, 2.794, 8.037], [8.864, 5.113, 2.19], [7.99, 4.579, 7.856], [0.074, 3.07, 4.373], [10.695, 9.104, 6.595], [6.94, 1.311, 8.785], [3.193, 1.107, 5.008], [1.363, 7.564, 2.196], [8.969, 5.627, 10.377], [6.616, 6.016, 1.097], [3.759, 0.005, 10.387], [6.799, 6.565, 8.586], [8.586, 7.61, 1.136], [2.265, 9.521, 8.798]], "Si": [[8.217, 6.041, 1.071], [6.413, 4.974, 8.094], [5.833, 7.962, 8.552], [9.675, 10.37, 6.454], [4.132, 6.021, 6.879], [10.719, 5.219, 10.176], [3.158, 3.361, 8.23], [10.073, 2.137, 0.182], [7.36, 1.216, 10.334], [1.03, 4.303, 4.758], [0.458, 10.628, 1.897], [0.133, 2.568, 8.626], [6.648, 5.666, 5.13], [0.564, 7.202, 3.5], [2.842, 8.485, 7.686], [2.525, 9.719, 10.368], [9.59, 10.446, 9.427], [8.006, 10.564, 4.047], [5.362, 5.526, 2.086], [8.916, 8.473, 2.454], [4.711, 0.458, 0.873]]}}, "structure_relaxed_by_dft": {"cubic_cell_side_angstrom": 10.746, "positions_angstrom": {"Al": [[8.596, 3.541, 6.469], [5.094, 3.258, 10.608], [4.76, 8.097, 0.705], [10.622, 7.893, 8.023], [3.039, 0.262, 3.439], [1.174, 9.726, 5.354], [4.819, 2.656, 2.673], [10.725, 1.385, 4.146], [7.742, 8.304, 6.391], [3.595, 2.791, 5.409], [5.791, 9.758, 3.13], [6.231, 1.737, 5.235], [8.761, 6.067, 8.53], [3.28, 8.127, 4.817], [1.359, 5.622, 7.56], [4.139, 10.523, 5.74], [7.14, 0.361, 7.348], [2.414, 6.8, 1.086], [9.241, 5.58, 3.818]], "N": [[5.649, 5.194, 6.586], [1.193, 0.03, 3.474], [4.325, 7.568, 7.829], [7.561, 9.279, 3.057], [3.071, 5.04, 7.792], [4.222, 9.549, 4.069], [8.18, 4.824, 5.127], [10.638, 5.959, 8.641], [3.932, 1.171, 2.205], [10.53, 1.124, 9.581], [5.918, 1.539, 0.414], [8.231, 10.007, 5.671], [4.171, 6.696, 1.724], [10.703, 3.526, 10.123], [9.644, 7.463, 3.645], [4.983, 3.984, 1.562], [2.828, 9.391, 6.26]], "O": [[4.019, 2.662, 7.064], [3.599, 3.013, 9.748], [6.692, 9.081, 7.67], [9.131, 0.893, 3.709], [8.28, 10.55, 10.396], [8.453, 2.276, 0.251], [5.883, 4.213, 9.361], [9.984, 9.607, 1.954], [10.297, 9.017, 9.344], [5.213, 9.701, 1.46], [2.572, 3.889, 4.577], [1.608, 7.42, 7.576], [6.525, 0.598, 3.891], [1.458, 8.058, 4.608], [6.848, 7.271, 5.376], [5.609, 0.462, 6.353], [0.477, 5.527, 3.733], [9.897, 2.83, 7.395], [3.616, 6.572, 5.448], [0.651, 4.986, 6.14], [5.891, 5.552, 3.674], [8.946, 7.469, 7.415], [5.708, 8.397, 10.062], [10.706, 1.45, 1.552], [3.022, 8.259, 0.131], [7.597, 2.064, 6.219], [5.12, 2.816, 4.43], [1.411, 10.218, 0.667], [8.978, 10.71, 7.872], [1.209, 5.787, 0.292], [0.097, 0.544, 5.759], [1.621, 2.798, 8.049], [8.88, 5.113, 2.185], [8.001, 4.582, 7.856], [0.08, 3.075, 4.367], [10.708, 9.107, 6.598], [6.964, 1.314, 8.777], [3.19, 1.106, 5.021], [1.359, 7.576, 2.196], [8.975, 5.639, 10.378], [6.621, 6.022, 1.101], [3.75, 0.022, 10.407], [6.806, 6.569, 8.59], [8.6, 7.61, 1.138], [2.272, 9.536, 8.804]], "Si": [[8.224, 6.041, 1.066], [6.422, 4.971, 8.103], [5.839, 7.968, 8.559], [9.685, 10.372, 6.451], [4.139, 6.021, 6.884], [10.726, 5.226, 10.176], [3.161, 3.366, 8.252], [10.081, 2.139, 0.181], [7.364, 1.22, 10.333], [1.037, 4.309, 4.754], [0.456, 10.635, 1.899], [0.131, 2.568, 8.634], [6.658, 5.662, 5.136], [0.557, 7.214, 3.503], [2.847, 8.492, 7.694], [2.524, 9.736, 10.376], [9.596, 10.452, 9.431], [8.015, 10.568, 4.041], [5.36, 5.533, 2.086], [8.919, 8.476, 2.457], [4.713, 0.479, 0.877]]}}, "run_times": ["melt and quench on the learned potential PET-MAD-S 1.6 (with VASP's single points, to correct its pressure), 6 runs (99 to 102 atoms): 6,686 to 7,732 s each on 4 vCPUs (AMD EPYC).", "r²SCAN+rVV10 relaxation in VASP, 6 runs (99 to 102 atoms): 229 to 351 s each on 16 vCPUs (AMD EPYC, Intel Xeon).", "r²SCAN response to a field in VASP, 4 runs (99 to 102 atoms): 1,022 to 1,433 s each on 16 vCPUs (AMD EPYC).", "r²SCAN+rVV10 force constants in VASP, 4 runs (99 to 102 atoms): 505 to 818 s each on 16 vCPUs (AMD EPYC).", "r²SCAN+rVV10 elastic constants in VASP, 6 runs (99 to 102 atoms): 634 to 1,021 s each on 16 vCPUs (AMD EPYC).", "HSE06 levels in VASP, 4 runs (99 to 102 atoms): 87 to 134 s each on 16 vCPUs (AMD EPYC, Intel Xeon).", "r²SCAN optical spectrum in VASP, 4 runs (99 to 102 atoms): 412 to 711 s each on 16 vCPUs (AMD EPYC)."]}